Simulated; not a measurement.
{"formula": "C5H4O2S3", "space_group": "P2_1/c", "property": "electric field gradients and quadrupole couplings", "method": {"name": "r²SCAN+rVV10", "program": "dft", "known_error": "In our tests on 74 crystals, 83 quadrupole couplings of various elements lay typically 10% from the measured ones, and within 25% four times in five, though small ones can be far off."}, "notes": ["The gradients are for atoms at rest. Vzz is the tensor's principal value of largest size. A coupling is the size of eQVzz/h, for the isotope's tabulated quadrupole moment Q (Stone, IAEA, INDC(NDS)-0833, 2021). A site's number counts its element's sites in the structure's order.", "Our tests had no ²H. Where water or a CH₃, NH₃ or NH₄ group turns, a measured coupling is an average, and can be far smaller."], "caution": "Some of these results are doubtful; see the notes after them.", "values": {"sites": {"C1": {"Vzz_1e21_V_per_m2": 2.38, "asymmetry": 0.49}, "C2": {"Vzz_1e21_V_per_m2": -1.66, "asymmetry": 0.2}, "C3": {"Vzz_1e21_V_per_m2": 4.78, "asymmetry": 0.2}, "C4": {"Vzz_1e21_V_per_m2": 2.23, "asymmetry": 0.28}, "C5": {"Vzz_1e21_V_per_m2": 4.89, "asymmetry": 0.23}, "H1": {"Vzz_1e21_V_per_m2": 2.64, "asymmetry": 0.08, "isotope": "2H", "quadrupole_coupling_size_MHz": 0.182, "highest_NQR_line_MHz": 0.14}, "H2": {"Vzz_1e21_V_per_m2": 2.75, "asymmetry": 0.08, "isotope": "2H", "quadrupole_coupling_size_MHz": 0.19, "highest_NQR_line_MHz": 0.146}, "H3": {"Vzz_1e21_V_per_m2": 2.63, "asymmetry": 0.07, "isotope": "2H", "quadrupole_coupling_size_MHz": 0.182, "highest_NQR_line_MHz": 0.139}, "H4": {"Vzz_1e21_V_per_m2": 2.71, "asymmetry": 0.08, "isotope": "2H", "quadrupole_coupling_size_MHz": 0.187, "highest_NQR_line_MHz": 0.144}, "O1": {"Vzz_1e21_V_per_m2": 17.2, "asymmetry": 0.97, "Vzz_axis": "at 32° to its shortest bond (to C)", "isotope": "17O", "quadrupole_coupling_size_MHz": 10.6, "highest_NQR_line_MHz": 2.83}, "O2": {"Vzz_1e21_V_per_m2": 17.4, "asymmetry": 0.91, "Vzz_axis": "at 31° to its shortest bond (to C)", "isotope": "17O", "quadrupole_coupling_size_MHz": 10.8, "highest_NQR_line_MHz": 2.9}, "S1": {"Vzz_1e21_V_per_m2": 19.5, "asymmetry": 0.89, "isotope": "33S", "quadrupole_coupling_size_MHz": 32.7, "highest_NQR_line_MHz": 18.4}, "S2": {"Vzz_1e21_V_per_m2": 17.8, "asymmetry": 0.76, "isotope": "33S", "quadrupole_coupling_size_MHz": 29.9, "highest_NQR_line_MHz": 16.4}, "S3": {"Vzz_1e21_V_per_m2": 17.8, "asymmetry": 0.77, "isotope": "33S", "quadrupole_coupling_size_MHz": 29.9, "highest_NQR_line_MHz": 16.3}}}, "structure": {"cell": {"a": 5.447, "b": 13.156, "c": 10.831, "beta": 118.26}, "sites": [["C", "4e", 0.0737, 0.0508, 0.3688], ["C", "4e", 0.0844, 0.7024, 0.0339], ["C", "4e", 0.1051, 0.5588, 0.7117], ["C", "4e", 0.2033, 0.5602, 0.2187], ["C", "4e", 0.1946, 0.087, 0.8343], ["H", "4e", 0.1199, 0.501, 0.6431], ["H", "4e", 0.2248, 0.6256, 0.7137], ["H", "4e", 0.2068, 0.1458, 0.7661], ["H", "4e", 0.2977, 0.1132, 0.9425], ["O", "4e", 0.2377, 0.5197, 0.8537], ["O", "4e", 0.3528, 0.5007, 0.331], ["S", "4e", 0.1037, 0.703, 0.4372], ["S", "4e", 0.221, 0.1396, 0.5032], ["S", "4e", 0.3721, 0.6577, 0.181]], "relaxed_in": "r²SCAN+rVV10", "starting_structure": "a measured one from the Crystallography Open Database"}, "ground_state": {"method": "r²SCAN+rVV10", "program": "dft", "energy_above_hull_meV_per_atom": 347, "magnetic_order": "none"}, "notes_on_the_results": {"notes": ["By Löwdin's projections, O1's p orbital along the axis of Vzz holds 1.25 electrons, and the two across it 1.72 each on average; O2's p orbital along the axis of Vzz holds 1.25 electrons, and the two across it 1.72 each on average. These counts move charge from anions to cations, so they compare only between sites with like neighbours, and to about 0.03 electron. In our tests such counts followed large changes of a gradient, but not always those of about 10%.", "Where the asymmetry is near 1, Vzz's sign and axis say little.", "The remaining notes are on the crystal's structure and ground state.", "Its volume ends 5% smaller than in the measured structure from which it began. The calculation leaves out thermal and zero-point expansion.", "In our tests on crystals of molecules, so narrow a gap in r²SCAN+rVV10 was typically 25 to 40% narrower than HSE06's, which may itself be too narrow."]}, "run_times": {"this_property": ["r²SCAN+rVV10 single point with electric field gradients (56 atoms, 60 k-points): 37 s on 16 vCPUs (Intel Xeon).", "r²SCAN+rVV10 single point (56 atoms, 60 k-points): 35 s on 16 vCPUs (Intel Xeon).", "Together these used 19 vCPU-minutes."]}}